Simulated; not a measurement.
{"formula": "BaPdSn3", "space_group": "I4mm", "property": "electric field gradients and quadrupole couplings", "method": {"name": "r²SCAN", "program": "dft", "known_error": "In our tests on 74 crystals, 83 quadrupole couplings of various elements lay typically 10% from the measured ones, and within 25% four times in five, though small ones can be far off."}, "notes": ["The gradients are for atoms at rest. Vzz is the tensor's principal value of largest size. A coupling is the size of eQVzz/h, for the isotope's tabulated quadrupole moment Q (Stone, IAEA, INDC(NDS)-0833, 2021). A site's number counts its element's sites in the structure's order.", "Spin–orbit coupling is left out, which can move the gradients at and beside Sn. In our tests it moved some heavy elements' by next to nothing, and Bi's in Bi₂Se₃ by over half."], "caution": "Some of these results are doubtful; see the notes after them.", "values": {"sites": {"Ba": {"Vzz_1e21_V_per_m2": 2.02, "asymmetry": 0.0, "Vzz_axis": "along c (towards a neighbouring Pd)", "isotope": "137Ba", "quadrupole_coupling_size_MHz": 11.5, "highest_NQR_line_MHz": 5.77}, "Pd": {"Vzz_1e21_V_per_m2": null}, "Sn1": {"Vzz_1e21_V_per_m2": -7.93, "asymmetry": 0.0}, "Sn2": {"Vzz_1e21_V_per_m2": 16.6, "asymmetry": 0.25}}}, "structure": {"cell": {"a": 4.934, "c": 11.221}, "sites": [["Ba", "2a", 0, 0, 0], ["Pd", "2a", 0, 0, 0.3501], ["Sn", "2a", 0, 0, 0.5879], ["Sn", "4b", 0, 0.5, 0.2503]], "relaxed_in": "r²SCAN", "starting_structure": "a calculated one from the Materials Project"}, "ground_state": {"method": "r²SCAN", "program": "dft", "energy_above_hull_meV_per_atom": 0, "magnetic_order": "none"}, "notes_on_the_results": {"notes": ["In 10²¹ V/m², Vzz comes out as −1.8 (asymmetry 0.00) at Pd. That isn't given as a value, since it's what is left of large parts that cancel, on which our codes have disagreed.", "At Sn1 and Sn2, a coarser mesh of k-points may change the gradient by up to a quarter, or by 0.04 × 10²¹ V/m² where it is small."]}, "run_times": {"this_property": ["r²SCAN single point with electric field gradients (5 atoms, 3,200 k-points): 14 s on 16 vCPUs (AMD EPYC).", "r²SCAN single point with electric field gradients (5 atoms, 1,600 k-points): 18 s on 4 vCPUs (AMD EPYC).", "Together these used 4.9 vCPU-minutes."]}}